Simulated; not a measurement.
{"formula": "La2NiRh", "space_group": "Amm2", "property": "electric field gradients and quadrupole couplings", "method": {"name": "r²SCAN", "program": "our DFT code", "known_error": "In our tests on 74 crystals, 83 quadrupole couplings of various elements lay typically 10% from the measured ones, and within 25% four times in five, though small ones can be far off."}, "notes": ["The gradients are for atoms at rest. Vzz is the tensor's principal value of largest size. A coupling is the size of eQVzz/h, for the isotope's tabulated quadrupole moment Q (Stone, IAEA, INDC(NDS)-0833, 2021). A site's number counts its element's sites in the structure's order.", "The gradient at Ni is less sure than the known error says. In our repeats of gradients over 0.3 × 10²¹ V/m² that passed our other checks, our DFT code's and VASP's sizes differed by over a quarter at 17 of 48 sites of Ni and 12 of 44 of Ir, against 4% of all others."], "caution": "Some of these results are doubtful; see the notes after them.", "structure": {"cell": {"a": 4.184, "b": 3.945, "c": 11.254}, "sites": [["La", "2a", 0, 0, 0], ["La", "2b", 0.5, 0, 0.2707], ["Ni", "2a", 0, 0, 0.7158], ["Rh", "2b", 0.5, 0, 0.5518]], "relaxed_in": "r²SCAN", "starting_structure": "a calculated one from the Open Quantum Materials Database"}, "values": {"sites": {"La1": {"Vzz_1e21_V_per_m2": 2.67, "asymmetry": 0.65, "Vzz_axis": "along a", "isotope": "139La", "quadrupole_coupling_size_MHz": 13.3, "highest_NQR_line_MHz": 2.73}, "La2": {"Vzz_1e21_V_per_m2": -1.77, "asymmetry": 0.26, "Vzz_axis": "along b", "isotope": "139La", "quadrupole_coupling_size_MHz": 8.84, "highest_NQR_line_MHz": 1.88}, "Ni": {"Vzz_1e21_V_per_m2": 4.38, "asymmetry": 0.52, "isotope": "61Ni", "quadrupole_coupling_size_MHz": 17.1, "highest_NQR_line_MHz": 8.95}, "Rh": {"Vzz_1e21_V_per_m2": 4.95, "asymmetry": 0.54}}}, "ground_state": {"method": "r²SCAN", "program": "our DFT code", "energy_above_hull_meV_per_atom": 12, "magnetic_order": "none"}, "notes_on_the_results": {"notes": ["At Ni and Rh, a coarser mesh of k-points may change the gradient by up to a quarter, or by 0.04 × 10²¹ V/m² where it is small."]}, "run_times": {"this_property": ["Our DFT code, r²SCAN single point with electric field gradients, 2 runs (4 atoms): 27 s (4,200 k-points) and 59 s (11,172 k-points) on 16 vCPUs (AMD EPYC)."]}}